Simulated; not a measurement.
{"material": "amorphous SiO₂/largely crystalline HfO₂ with an oxide layer of 75% Nb and 25% Sc", "family": "dipole layers between amorphous silica and largely crystalline hafnia", "design": {"dopant": "Sc", "codopant": "Nb", "share": 75}, "added_cations_1e14_per_cm2": {"Nb": 5.44, "Sc": 1.81}, "method": "Learned potentials made this structure. NEP89 quenched the two films, and PET-MAD relaxed them, and then, with every mass set to 25 u, melted the middle of the stack at 5000 K, held it at 3200 K for 4.5 ps, cooled it to 1400 K in 9 ps and then to 100 K, and relaxed it. r²SCAN at 500 eV (PAW, Γ point, dipole correction) then relaxed it for up to 12 steps, towards 0.12 eV/Å. Atoms tagged 0 stayed where the potentials put them, and those tagged 2 moved as one body. The undoped stacks' and crystalline oxides' values were calculated beforehand in the DFT code, with the same PAW files. A threshold shift is the vacuum step of a blank, which is the same stack with a layer of HfO₂, less this stack's.", "check_against_measurements": "This method missed its check: for six elements, differences between mean shifts were 0.32 V off, where 0.25 was allowed and predicting no change gives 0.44. That supports a large change's direction, and not its size. The other quantities are unchecked. No measured shift was compared for Nb. Measured with Sc alone, in other stacks: −0.05 V for a whole film of its oxide, with fixed charge taken out (Adachi et al., ECS Transactions 11(4), 157, 2007).", "limits": "There is no silicon channel, gate metal or fixed charge, and the layer was put at the interface by hand. The potentials have no explicit long-range electrostatics. PET-MAD's energies favour large dipoles more than r²SCAN's do, so it probably exaggerates differences between layers. The slab's free faces can set its gap. The melt's height is fixed by an assumed volume for each oxide, which the added thickness mostly repeats.", "note": "This is one small glass. Its step scatters from glass to glass by 0.6 to 1.2 V, depending on the layer, so only the mean of many is a prediction. A state's shares are as the DFT code divides it among the atoms, and another division would give other shares.", "zero_of_the_shifts": "The blank only adds HfO₂ to HfO₂, which should shift nothing, yet its vacuum step lies 0.26 ± 0.05 V from that of the stack with no layer, for an unknown cause. So the zero of these shifts is unsure by about that much, and those from the blank were mostly more negative than the measured ones. This layer's mean shift is negative from the blank and positive from the stack with no layer, so the calculation doesn't show which way it moves a threshold.", "threshold_shift_of_all_cells_V": {"mean": -0.205, "standard_error": 0.066, "cells": 126, "mean_from_the_stack_with_no_layer": 0.056}, "r2SCAN": {"vacuum_step_hafnia_less_silica_eV": -1.101, "slab_gap_eV": 2.992, "highest_filled_state_shares": {"O": 0.95, "Si": 0.0, "Hf": 0.05, "Nb": 0.0, "Sc": 0.0}, "lowest_empty_state_shares": {"O": 0.35, "Si": 0.01, "Hf": 0.03, "Nb": 0.6, "Sc": 0.01}, "threshold_shift_V": -0.576, "largest_force_left_eV_per_angstrom": 0.109, "dopants": {"Nb": {"effective_coordination_number": 4.87, "oxygen_bond_angstrom": 1.916, "share_of_its_oxygens_on_Si": 0.33, "share_of_its_oxygens_on_Hf": 0.48}, "Sc": {"effective_coordination_number": 4.29, "oxygen_bond_angstrom": 2.067, "share_of_its_oxygens_on_Si": 0.25, "share_of_its_oxygens_on_Hf": 0.62}}, "Si_O_Si_bridges": 40, "oxygens_on_one_Si": 16, "O_O_bonds": 0}, "structure_from_the_learned_potentials": {"cell_angstrom": [10.5, 10.5, 29.0], "elements": "O O O O Si O O Si Si Si O O Si O O O O Si Si O O O O O Si Si O Si O O O O O Si Si Si O Si Si Si Si O O O O O O Si O O O O O O O O O O Si Si Si O O Si O O Si O O O Si O O O Hf O O Hf O O O Hf O O Hf O Hf Hf O O O O Hf Hf Hf O O O Hf Hf O O O O O O O Hf Hf Hf Hf O O Hf Hf O O O O Hf O O Hf Hf O Hf O Hf O O O Hf O O O O O O Hf O O O O O O Nb O Nb O O O O Nb O Nb O O O O O Nb O Sc O O Sc Nb O O O", "tags": "01001011111001110110111010011010100000000111001001101010000100000110111021211212122221222112111221122222221111111222111112112112121212122222121111111111111111111111111111", "positions_angstrom": [[6.782, 2.084, 7.308], [5.661, 1.05, 12.299], [2.41, 1.189, 8.106], [6.141, 0.869, 5.069], [0.828, 7.822, 11.355], [6.708, 7.78, 6.337], [10.208, 9.738, 18.24], [10.39, 1.887, 10.641], [10.157, 4.713, 9.567], [7.885, 10.392, 14.392], [0.694, 9.404, 11.703], [4.824, 8.987, 5.19], [7.979, 6.825, 6.755], [5.088, 3.419, 12.275], [4.536, 6.23, 9.734], [10.306, 7.544, 10.115], [10.348, 5.186, 7.99], [2.444, 0.452, 9.55], [8.822, 7.1, 9.63], [9.706, 1.882, 7.711], [1.325, 1.254, 10.37], [4.287, 0.952, 14.54], [8.772, 5.495, 9.888], [5.014, 4.557, 7.506], [5.332, 0.479, 10.843], [10.426, 5.354, 6.375], [1.465, 5.712, 5.923], [0.944, 3.867, 12.179], [2.13, 9.413, 9.132], [2.702, 5.34, 8.201], [10.017, 3.139, 9.691], [10.083, 3.88, 5.819], [10.403, 2.546, 12.142], [9.359, 0.531, 8.545], [7.016, 2.098, 5.696], [4.957, 0.007, 5.797], [5.346, 5.989, 5.247], [6.513, 0.741, 8.165], [1.21, 9.049, 7.829], [5.143, 7.518, 5.857], [9.977, 2.309, 6.164], [4.764, 7.546, 12.038], [7.267, 9.36, 13.285], [3.418, 5.38, 11.944], [9.336, 6.486, 5.88], [7.905, 10.429, 8.184], [3.76, 0.503, 10.463], [2.366, 6.455, 7.074], [0.948, 1.643, 5.83], [5.922, 9.479, 10.87], [6.082, 1.241, 9.629], [7.331, 5.355, 6.944], [2.328, 7.431, 10.897], [8.602, 1.874, 5.356], [3.958, 3.702, 9.898], [1.222, 7.476, 7.619], [6.362, 3.542, 5.295], [3.753, 7.246, 6.72], [2.174, 0.802, 6.51], [3.747, 6.71, 11.105], [5.979, 4.816, 6.225], [10.334, 9.829, 8.104], [5.356, 10.391, 7.394], [4.13, 4.898, 8.822], [1.809, 9.721, 6.481], [0.407, 7.244, 12.866], [3.76, 3.857, 11.526], [3.577, 0.885, 5.689], [9.316, 0.788, 10.154], [2.393, 3.133, 12.016], [4.6, 8.524, 17.49], [8.545, 7.534, 8.075], [7.545, 5.76, 22.105], [2.313, 4.453, 19.874], [2.293, 6.879, 22.401], [2.018, 6.987, 20.163], [7.998, 9.48, 15.765], [9.295, 1.627, 22.403], [2.01, 9.803, 19.77], [7.543, 8.286, 21.913], [9.25, 1.916, 20.129], [4.043, 4.295, 23.501], [4.035, 3.038, 21.918], [5.794, 8.251, 23.864], [2.293, 1.63, 22.403], [6.047, 6.877, 20.146], [5.795, 6.877, 22.396], [4.043, 9.544, 23.499], [2.296, 5.445, 23.931], [10.426, 8.212, 15.395], [6.943, 6.642, 13.383], [0.54, 8.285, 21.915], [7.235, 8.383, 19.741], [2.462, 0.675, 18.509], [3.98, 3.291, 19.808], [5.797, 5.443, 23.925], [0.542, 3.036, 21.92], [4.148, 1.897, 18.345], [0.514, 9.39, 13.643], [5.795, 1.628, 22.401], [9.294, 3.0, 23.873], [2.291, 8.252, 23.871], [5.794, 0.192, 23.928], [2.295, 0.194, 23.929], [4.043, 0.513, 22.109], [7.543, 3.035, 21.917], [7.601, 5.032, 18.388], [9.406, 5.855, 18.714], [7.499, 3.47, 19.843], [0.594, 3.256, 19.83], [5.936, 0.659, 18.831], [1.949, 5.706, 16.037], [4.442, 3.494, 14.825], [0.544, 9.541, 23.5], [7.544, 9.54, 23.498], [9.295, 0.19, 23.93], [1.642, 2.721, 15.978], [4.434, 8.866, 15.924], [6.072, 9.841, 20.239], [3.022, 4.03, 16.023], [9.33, 4.453, 20.186], [7.544, 0.511, 22.111], [2.142, 5.947, 18.394], [5.657, 5.894, 18.27], [9.293, 8.249, 23.867], [0.693, 8.419, 19.825], [2.414, 8.774, 14.068], [7.546, 4.294, 23.498], [5.835, 1.999, 20.311], [9.293, 5.443, 23.927], [7.475, 2.134, 18.286], [0.544, 4.292, 23.504], [2.336, 1.959, 20.273], [5.793, 3.003, 23.869], [5.643, 4.417, 19.738], [0.544, 0.509, 22.11], [0.546, 5.758, 22.111], [2.293, 3.002, 23.875], [9.296, 6.876, 22.398], [4.035, 8.288, 21.915], [0.619, 1.73, 18.459], [4.043, 5.762, 22.11], [7.011, 3.73, 14.172], [0.453, 4.644, 18.236], [0.665, 4.914, 10.914], [7.25, 5.446, 14.794], [4.328, 9.944, 18.234], [5.567, 2.3, 13.794], [9.488, 1.436, 16.466], [6.08, 8.017, 17.929], [2.186, 10.368, 16.691], [6.103, 5.712, 16.246], [9.208, 1.086, 18.232], [0.715, 4.378, 13.689], [6.559, 8.13, 12.056], [7.812, 10.135, 18.403], [1.46, 0.585, 14.238], [6.982, 1.186, 14.625], [9.054, 5.659, 15.268], [9.238, 7.363, 20.178], [9.337, 8.726, 16.833], [9.425, 0.226, 13.975], [0.236, 1.98, 14.843], [8.429, 7.42, 17.691], [3.789, 7.18, 17.959], [0.438, 6.139, 14.655], [3.148, 10.105, 15.119], [3.833, 4.609, 17.847], [7.75, 7.653, 10.711], [0.501, 7.24, 18.107]]}, "structure_after_r2SCAN": {"cell_angstrom": [10.5, 10.5, 29.0], "elements": "O O O O Si O O Si Si Si O O Si O O O O Si Si O O O O O Si Si O Si O O O O O Si Si Si O Si Si Si Si O O O O O O Si O O O O O O O O O O Si Si Si O O Si O O Si O O O Si O O O Hf O O Hf O O O Hf O O Hf O Hf Hf O O O O Hf Hf Hf O O O Hf Hf O O O O O O O Hf Hf Hf Hf O O Hf Hf O O O O Hf O O Hf Hf O Hf O Hf O O O Hf O O O O O O Hf O O O O O O Nb O Nb O O O O Nb O Nb O O O O O Nb O Sc O O Sc Nb O O O", "tags": "01001011111001110110111010011010100000000111001001101010000100000110111021211212122221222112111221122222221111111222111112112112121212122222121111111111111111111111111111", "positions_angstrom": [[6.782, 2.084, 7.308], [5.579, 1.156, 12.276], [2.41, 1.189, 8.106], [6.141, 0.869, 5.069], [0.985, 7.916, 11.203], [6.708, 7.78, 6.337], [10.218, 10.173, 17.951], [10.304, 1.963, 10.614], [10.109, 4.741, 9.555], [8.044, 10.631, 14.158], [0.807, 9.508, 11.47], [4.824, 8.987, 5.19], [7.979, 6.825, 6.755], [5.22, 3.57, 12.12], [4.616, 6.205, 9.706], [10.447, 7.562, 10.001], [10.348, 5.186, 7.99], [2.384, 0.501, 9.559], [8.912, 7.198, 9.62], [9.706, 1.882, 7.711], [1.26, 1.414, 10.267], [4.406, 1.356, 14.595], [8.802, 5.615, 9.95], [5.014, 4.557, 7.506], [5.257, 0.546, 10.838], [10.426, 5.354, 6.375], [1.465, 5.712, 5.923], [1.026, 3.908, 12.097], [2.118, 9.452, 9.128], [2.702, 5.34, 8.201], [9.75, 3.202, 9.734], [10.083, 3.88, 5.819], [10.444, 2.626, 12.111], [9.359, 0.531, 8.545], [7.016, 2.098, 5.696], [4.957, 0.007, 5.797], [5.346, 5.989, 5.247], [6.513, 0.741, 8.165], [1.21, 9.049, 7.829], [5.143, 7.518, 5.857], [9.977, 2.309, 6.164], [4.942, 7.446, 12.03], [7.304, 9.559, 13.171], [3.395, 5.416, 11.886], [9.336, 6.486, 5.88], [7.905, 10.429, 8.184], [3.676, 0.592, 10.496], [2.366, 6.455, 7.074], [0.948, 1.643, 5.83], [5.797, 9.525, 10.857], [6.042, 1.254, 9.612], [7.331, 5.355, 6.944], [2.5, 7.523, 10.803], [8.602, 1.874, 5.356], [3.921, 3.691, 9.863], [1.222, 7.476, 7.619], [6.362, 3.542, 5.295], [3.753, 7.246, 6.72], [2.174, 0.802, 6.51], [3.864, 6.73, 11.078], [5.979, 4.816, 6.225], [10.334, 9.829, 8.104], [5.356, 10.391, 7.394], [4.13, 4.898, 8.822], [1.809, 9.721, 6.481], [0.578, 7.36, 12.701], [3.802, 3.901, 11.482], [3.577, 0.885, 5.689], [9.295, 0.792, 10.158], [2.474, 3.15, 12.034], [4.662, 8.948, 17.169], [8.545, 7.534, 8.075], [7.584, 6.24, 21.764], [2.346, 4.906, 19.564], [2.332, 7.359, 22.06], [2.043, 7.455, 19.812], [8.294, 9.833, 15.575], [9.334, 2.107, 22.062], [2.067, 10.288, 19.378], [7.582, 8.766, 21.572], [9.254, 2.357, 19.781], [4.082, 4.775, 23.16], [4.074, 3.518, 21.577], [5.832, 8.731, 23.523], [2.332, 2.11, 22.062], [6.109, 7.36, 19.84], [5.834, 7.357, 22.055], [4.081, 10.024, 23.158], [2.335, 5.925, 23.59], [10.638, 8.417, 15.075], [7.244, 6.836, 13.271], [0.579, 8.765, 21.574], [7.281, 8.885, 19.419], [2.466, 1.147, 18.077], [4.027, 3.748, 19.478], [5.835, 5.923, 23.584], [0.58, 3.516, 21.579], [4.142, 2.408, 17.927], [0.666, 9.632, 13.403], [5.833, 2.108, 22.06], [9.333, 3.48, 23.532], [2.33, 8.732, 23.53], [5.832, 0.672, 23.587], [2.333, 0.674, 23.588], [4.082, 0.993, 21.768], [7.582, 3.516, 21.576], [7.645, 5.463, 18.106], [9.442, 6.28, 18.415], [7.537, 3.912, 19.517], [0.631, 3.695, 19.497], [5.96, 1.103, 18.49], [2.097, 5.913, 15.806], [4.602, 3.857, 14.626], [0.582, 10.021, 23.159], [7.583, 10.02, 23.157], [9.333, 0.67, 23.588], [1.889, 2.878, 15.864], [4.514, 9.158, 15.582], [6.038, 10.285, 19.898], [3.227, 4.252, 15.892], [9.376, 4.887, 19.878], [7.583, 0.991, 21.77], [2.211, 6.369, 18.08], [5.719, 6.344, 18.024], [9.332, 8.729, 23.526], [0.756, 8.903, 19.503], [2.622, 9.137, 13.687], [7.584, 4.774, 23.157], [5.849, 2.454, 19.954], [9.332, 5.923, 23.586], [7.507, 2.617, 17.914], [0.583, 4.772, 23.163], [2.387, 2.414, 19.908], [5.832, 3.483, 23.528], [5.703, 4.886, 19.504], [0.583, 0.989, 21.769], [0.585, 6.238, 21.77], [2.331, 3.482, 23.534], [9.335, 7.357, 22.057], [4.074, 8.768, 21.574], [0.61, 2.146, 18.155], [4.082, 6.242, 21.769], [7.156, 3.961, 14.07], [0.498, 5.089, 17.928], [0.751, 4.874, 10.787], [7.422, 5.664, 14.7], [4.388, 10.423, 17.809], [5.689, 2.53, 13.684], [9.557, 1.903, 16.117], [6.14, 8.46, 17.621], [2.177, 10.534, 16.402], [6.174, 6.058, 16.009], [9.199, 1.536, 17.873], [0.77, 4.442, 13.606], [6.654, 8.266, 11.989], [7.805, 10.635, 18.16], [1.548, 0.862, 13.999], [7.137, 1.418, 14.418], [9.216, 5.879, 15.262], [9.309, 7.813, 19.856], [9.617, 8.97, 16.574], [9.539, 0.419, 13.619], [0.419, 2.347, 14.62], [8.481, 7.835, 17.407], [3.828, 7.634, 17.672], [0.555, 6.324, 14.498], [3.229, 10.425, 14.865], [3.952, 5.08, 17.651], [7.916, 7.919, 10.664], [0.546, 7.705, 17.732]]}, "run_times": ["melt and quench of 2 cells with the learned potential PET-MAD, 64 runs (170 atoms): 2,147 to 6,907 s each on 4 vCPUs (AMD EPYC, Intel Xeon).", "r²SCAN relaxation, 126 runs (170 atoms): 148 to 974 s each on 16 vCPUs (AMD EPYC, Intel Xeon).", "HSE06 single point, 4 runs (170 atoms): 543 to 800 s each on 16 vCPUs (AMD EPYC, Intel Xeon)."]}